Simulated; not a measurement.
{"formula": "La2Ga3Al5", "space_group": "P-4m2", "property": "plasma frequency and Fermi velocity", "method": {"name": "r²SCAN", "program": "The DFT code and BoltzTraP2 26.3.1", "known_error": "In our tests on 28 metals, its plasma frequencies missed the measured ones by 13% in the median and were mostly too high, most of all in the magnets Fe and FeSn, at 1.7 and 2.6 times the measured."}, "notes": ["BoltzTraP2 interpolated the bands from 1632 irreducible k-points. The sums over the Fermi surface are at 300 K, without spin–orbit coupling. The plasma frequency is Drude's, unscreened. All electrons are taken to have one mean free path λ, which isn't calculated. Correlations that make electrons heavier are left out."], "values": {"plasma_frequency_eV": 4.64, "rms_fermi_velocity_1e5_m_per_s": 6.09, "resistivity_times_mean_free_path_1e-16_ohm_m2": 15.1, "lowest_plasma_frequency_eV": 4.38, "highest_plasma_frequency_eV": 5.13, "resistivity_times_mean_free_path_along_best_axis_1e-16_ohm_m2": 11.9, "resistivity_times_mean_free_path_along_worst_axis_1e-16_ohm_m2": 17.5}, "structure": {"cell": {"a": 4.347, "c": 10.969}, "sites": [["La", "2g", 0, 0.5, 0.2515], ["Ga", "1a", 0, 0, 0], ["Ga", "2g", 0, 0.5, 0.8675], ["Al", "1b", 0.5, 0.5, 0], ["Al", "1c", 0.5, 0.5, 0.5], ["Al", "1d", 0, 0, 0.5], ["Al", "2g", 0, 0.5, 0.6373]], "relaxed_in": "r²SCAN", "starting_structure": "a calculated one from the Alexandria database"}, "ground_state": {"method": "r²SCAN", "program": "dft", "energy_above_hull_meV_per_atom": 44, "magnetic_order": "none"}, "notes_on_the_results": {"notes": ["The plasma frequency is 4.38 eV in the ab plane and 5.13 along c, with a root mean square of 4.64. On their own k-mesh, these sums have 0.46 states per eV and atom at the Fermi level.", "The resistivity times λ is 17.5 × 10⁻¹⁶ Ω m² in the ab plane and 11.9 along c, with a harmonic mean of 15.1.", "The remaining notes are on the crystal's structure and ground state.", "Another structure of this formula, one from Alexandria in space group Ibam, lies 19 meV per atom below the crystal."]}, "run_times": {"this_property": ["r²SCAN single point with band energies (10 atoms, 256 k-points, bands at 50 k-points): 27 s on 4 vCPUs (Intel Xeon).", "r²SCAN single point with band energies, 8 runs (10 atoms, 256 k-points): from 15 s (bands at 105 k-points) to 75 s (bands at 1,632 k-points) on 16 vCPUs (Intel Xeon), summing to 4.8 min.", "BoltzTraP2, band interpolation and Boltzmann transport, 5 runs (10 atoms): from 6 s (7 bands, 50 irreducible k-points) to 23 s (8 bands, 1,632 irreducible k-points) on 4 vCPUs (AMD EPYC), summing to 53 s.", "Together these used 82 vCPU-minutes."]}}